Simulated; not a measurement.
{"formula": "LaFeGe", "space_group": "P4/nmm", "property": "magnetic ground state among collinear orders", "method": {"name": "r²SCAN", "program": "dft", "known_error": "On metals of V to Ni other than oxides and halides in our tests, it told rightly whether a magnet has a net moment or is an antiferromagnet in 82 of 96, made strong magnets' net moments 14% too large on average, and gave moments to 13 of 22 that have no magnetic order. Its competing phases and elements may have used any of our builds. Put on one zero, their energies agreed within 0.13 meV per atom in nine of ten, but about one magnetic run in fifty ended in another state."}, "notes": ["The moments are spins alone, and a site's is that within a sphere whose radius is about 0.4 of its atom's shortest bond.", "r²SCAN puts the magnetic metals Cr, Fe and Co too low in energy beside many of their compounds, so one that has been made can seem unstable, most of all where that element is among its competing phases.", "Plain r²SCAN's moments in the antiferromagnetic metals that we tested were about right where the measured ones are large, but 1 to 2 μB too high where those are about 2 μB or less. Plain r²SCAN also gives moments, small or large, to many metals that have no magnetic order."], "caution": "Some of these results are doubtful; see the notes after them.", "values": {"magnetic_order": "antiferromagnetic", "kind_of_order_is_decided_in_this_method": true, "net_moment_μB_per_formula_unit": 0.0, "site_moments_μB": {"Fe": [2.72, -2.72]}, "list_of_orders": [{"order": "the ground state's order (spins opposed in half of the Fe–Fe pairs at 3.03 Å, all at 4.29 Å and none at 7.02 Å)", "energy_meV_per_magnetic_atom": -146}, {"order": "spins opposed in half of the Fe–Fe pairs at 3.03 Å, all at 4.29 Å and all at 7.02 Å", "energy_meV_per_magnetic_atom": -126}, {"order": "spins opposed in half of the Fe–Fe pairs at 3.03 Å, half at 4.29 Å and all at 7.02 Å", "energy_meV_per_magnetic_atom": -93}, {"order": "spins opposed in all of the Fe–Fe pairs at 3.03 Å, none at 4.29 Å and none at 7.02 Å", "energy_meV_per_magnetic_atom": -62}, {"order": "parallel spins", "energy_meV_per_magnetic_atom": 0}]}, "structure": {"origin_choice": 2, "cell": {"a": 4.291, "c": 7.02}, "sites": [["La", "2c", 0.25, 0.25, 0.3195], ["Fe", "2a", 0.75, 0.25, 0], ["Ge", "2c", 0.25, 0.25, 0.8115]], "relaxed_in": "r²SCAN", "starting_structure": "a calculated one from the Alexandria database"}, "ground_state": {"method": "r²SCAN", "program": "dft", "energy_above_hull_meV_per_atom": 147}, "notes_on_the_results": {"notes": ["By their coarse meshes of k-points, the list's energies can be several meV off.", "Spins are opposed in half of the Fe–Fe pairs at 3.03 Å and in all at 4.29 Å. The spins form alternating (110) layers, 3.0 Å apart.", "This is the lowest state found from 19 collinear starts. The list's distances and energies, per Fe, are from rougher runs with fewer k-points, on one structure close to the final one. With the two compared states relaxed and with the full k-points, this state lies 96 meV per Fe below parallel spins. The list leaves out further states, from −51 up.", "In its magnetic order, a distortion strains the crystal by up to 0.7%, which is averaged out in the structure that is given."]}}